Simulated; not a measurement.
{"formula": "Ba5Al5Bi", "space_group": "P-6m2", "property": "electron–phonon coupling and superconductivity", "method": {"name": "An attempt at harmonic phonons and their coupling to the electrons by linear response in r²SCAN, without spin–orbit coupling, and then at the isotropic Eliashberg equations, with an assumed μ* of 0.13, the conventional value (arXiv:cond-mat/9604124), which we take at the phonons' root mean square energy", "program": "dft"}, "notes": ["The DFT code relaxed the crystal again in r²SCAN, where its volume is the same. Linear response gave its harmonic phonons and their coupling to the electrons, on a mesh that stands for a supercell 11 Å wide. The electrons' smearing of 0.4 eV, with which the phonons were calculated, can hide a weak charge-density wave. For the sums over the Fermi surface, the phonons and their coupling were interpolated onto a much denser mesh.", "Spin–orbit coupling is left out, which may matter with Bi."], "caution": "Some of these results are doubtful; see the notes after them.", "structure": {"cell": {"a": 6.074, "c": 11.286}, "sites": [["Ba", "1a", 0, 0, 0], ["Ba", "2h", "1/3", "2/3", 0.3259], ["Ba", "2i", "2/3", "1/3", 0.2174], ["Al", "2g", 0, 0, 0.3236], ["Al", "3k", 0.8225, 0.1775, 0.5], ["Bi", "1c", "1/3", "2/3", 0]], "relaxed_in": "r²SCAN", "starting_structure": "a calculated one, made by putting other elements into a structure from the Materials Project or the Crystallography Open Database and relaxing it with the learned potential PET-OMat"}, "values": {"electron_phonon_coupling_lambda": null, "superconducting_temperature_K": null}, "ground_state": {"method": "r²SCAN", "program": "dft", "energy_above_hull_meV_per_atom": 0, "magnetic_order": "none"}, "notes_on_the_results": {"notes": ["No value is given. It is a semimetal or a poor metal, with a plasma energy of 0.8 eV in r²SCAN, whose few carriers depend too much on the functional and the mesh.", "The run's numbers follow all the same. They may be far off.", "Coupling: λ = 0.12, with 0.15 states per eV per atom at r²SCAN's Fermi level. The density of states is averaged over much less than 0.1 eV, and a mean over that range differs from it. The phonons that couple have a logarithmic mean of 10.2 meV and a root mean square of 14.9 meV, so λ⟨ω²⟩ = 28 meV². That product goes inversely as the mass of the atoms that move, so it weighs light atoms most, and compares the strength of scattering only between crystals of like masses. The highest phonon is 38.0 meV.", "Phonons under 10.3 meV give half of λ. By wavevector, the 17% of the zone that couples most strongly gives half. The three lowest of the 33 branches give 14%. By the atoms that move, Ba gives 0.07, Al gives 0.04 and Bi gives 0.01.", "Transition: the isotropic Eliashberg equations give none down to 0.1 K with an assumed repulsion of μ* = 0.13, or even 0.10.", "The coupling makes the electrons 1 + λ = 1.12 times as heavy, and with that their heat capacity over the temperature is γ = 4.44 mJ/(mol K²) per formula unit. The bands alone give a plasma energy of E = 0.8 eV and a Fermi speed of v = 0.22 × 10⁶ m/s, in the mean over directions. With no isotropic transition, no gap, penetration depth or coherence length is given.", "With an eighth of the points on the mesh for the Fermi surface, λ comes out within 1%. The density of states on the mesh for the Fermi surface is 5% below the converged one, so λ is probably about as much too low. The figure that is given for the states at the Fermi level is the converged one, and not the mesh's. The phonons' own mesh wasn't refined. At q = (0, 0, 0.5) and q = (0.5, 0, 0.5) in the reciprocal axes of the cell that is given, where a distortion would double the primitive cell, the phonons are merely interpolated, so an instability there could be missed.", "The remaining notes are on the crystal's structure and ground state.", "The ground state's bands, in r²SCAN, touch or overlap only slightly, and that functional can close a real gap."], "on_the_method": {"known_error": "In our tests on 39 superconductors it gave 0.3 to 5.5 times the measured transition temperature, and typically 1.3 times, on 20 its λ was typically 1.5 times the value inferred from experiment, and a few metals that hardly superconduct, or don't, got transitions of up to 12 K. Those runs had passed the checks that this one failed."}}, "run_times": {"this_property": ["r²SCAN single point, 2 runs (11 atoms): 11 s (32 k-points) and 26 s (320 k-points) on 4 vCPUs (Intel Xeon).", "r²SCAN relaxation (11 atoms, 144 k-points, 2 steps): 11 s on 16 vCPUs (Intel Xeon).", "r²SCAN DFPT electron–phonon coupling with its ground state, Boltzmann resistivity and Eliashberg equations (11 atoms, 108 k-points, 4-point q-mesh, 2,048-point fine k- and q-mesh): 1.8 h on 16 vCPUs (Intel Xeon).", "Together these used 30 vCPU-hours."]}}